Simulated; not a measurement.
{"formula": "NdPt2", "space_group": "Fd-3m", "property": "surface energy and work function", "of": {"face": "(1 1 1)", "terminations": ["half a plane of Nd, with Pt at 0.56 Å beneath it as cut", "half a plane of Nd, with 3 Pt at 1.68 Å beneath it as cut"]}, "method": {"name": "r²SCAN on a slab", "program": "our DFT code", "known_error": "In our r²SCAN tests, work functions were 0.2 eV too low on average and up to 0.7 (37 faces of 16 crystals), and five elements' mean surface energies within 21% of measurement; compounds' are untested."}, "notes": ["The surface stress is rough: in our test on one face of a metal, it went from 0.8 to 1.9 N/m with the mesh and the thickness.", "The cut leaves half of one plane on each side, and a face that ends in a whole plane can have very different values.", "The cut breaks 34.5 Nd–Pt (3.22 Å), 11.5 Pt–Pt (2.74 Å) and 7.7 Nd–Nd (3.36 Å) bonds per nm², for the two new faces together.", "The slab's two sides differ, so its energy and stress are their means, and any pair of numbers is in the order of the terminations.", "The slab is bare and stoichiometric. A learned potential (PET-OMat) chose its cut and starting positions, from which r²SCAN relaxed it, with its middle held. A reconstruction may have been missed, and no other thickness was tried.", "The values leave out spin–orbit coupling.", "The remaining notes are on the crystal's structure and ground state.", "Nd is calculated as trivalent, with its 4f electrons held in the core, so their moment and levels are left out. Its PAW file is pslibrary's, regenerated with an added f projector that was set by agreement with VASP.", "The ground state's values with spin–orbit coupling are our DFT code's without it, plus the changes that VASP finds in r²SCAN, since our DFT code can't add it with our PAW files that hold 4f electrons in the core."], "structure": {"origin_choice": 2, "cell": {"a": 7.757}, "sites": [["Nd", "8a", 0.125, 0.125, 0.125], ["Pt", "16d", 0.5, 0.5, 0.5]], "relaxed_in": "r²SCAN", "starting_structure": "a measured one from the Crystallography Open Database", "slab": {"atoms": 36, "thickness_A": 13.4, "surface_cell": {"a": 5.48, "b": 9.5, "gamma": 90.0}}}, "values": {"mean_surface_energy_J_per_m2": 1.53, "work_function_eV": [3.68, 2.78], "mean_tensile_surface_stress_averaged_over_directions_N_per_m": 1.5, "outer_atoms_move_out_from_slab_middle_A": [{"Nd": -0.2}, {"Nd": -0.16}]}, "ground_state": {"method": "r²SCAN", "program": "our DFT code", "energy_above_hull_meV_per_atom": 0, "magnetic_order_without_4f_moments": "none"}, "notes_on_the_results": {"notes": ["Another cut of this face gives 1.65 J/m², as the mean of its two sides.", "Another cut of this face gives 1.6 J/m²."]}, "run_times": {"this_property": ["The learned potential PET-OMat, first guess at the structure, which DFT may not use (6 atoms): 9 s on 4 vCPUs (AMD EPYC).", "The learned potential PET-OMat, screening and relaxations of candidate slabs, 3 runs (at most 112 atoms): from 60 s (1 face) to 3.5 min (7 faces) on 16 vCPUs (AMD EPYC), summing to 6.3 min.", "Our DFT code, r²SCAN relaxation in a fixed cell, 6 runs (cell with vacuum): from 20 s (18 atoms, 49 k-points, 4 steps) to 3.3 min (72 atoms, 14 k-points, 6 steps) on 16 vCPUs (AMD EPYC), summing to 8.8 min.", "Our DFT code, r²SCAN single point, 10 runs: from 19 s (18 atoms, 100 k-points, cell with vacuum) to 2.6 min (72 atoms, 30 k-points, cell with vacuum) on 16 vCPUs (AMD EPYC), summing to 11 min.", "Our DFT code, r²SCAN single point (6 atoms, 1,500 k-points): 45 s on 4 vCPUs (AMD EPYC).", "Together these used 7.1 vCPU-hours.", "These runs were for 6 cuts of its faces together."]}}